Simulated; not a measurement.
{"film": "amorphous In–Ga–Zn oxide (In:Ga:Zn = 4:1:1)", "defect": "one N in place of an O", "method": "Plane-wave PAW DFT in our DFT code, at the one k-point (¼, ¼, ¼) and at the film's own fixed lattice. r²SCAN found the structures, with the middle of a smooth cutoff at 330 eV in the searches and then at 540 eV. HSE06, DD-PBE0 and HISS are single points at those structures, at 510 eV. DD-PBE0 has 1/ε∞ = 0.257 of exact exchange, by the film's calculated ε∞, and HISS is a double range-separated hybrid. An even number of electrons was relaxed without spin, and then tested for a lower magnetic state in r²SCAN, but not in the hybrids. \"HSE06, relaxed\" is no single point, but has each structure converged again in HSE06. At each charge DFT relaxed starting structures about the site. Where a first round of those gave a form of the wanted sort, with an even number of electrons, a learned potential proposed more. The lowest form of that sort was taken, which needn't be the lowest in the cell. Where hops were searched, it then settled, step by step, into any lower minimum that it reaches with its charge kept, either over less than 0.2 eV or, if that minimum is no hop away, by a way no higher than its lowest hop. The film wasn't annealed about it. At −1 it's the ion N³⁻ at the chosen O's site, or within 2.5 Å of it. At 0 that N has one hole, and at +1 it's bonded to a neighbouring O, wherever the two then lie. A lone N with two holes, or one that is bonded to several O, wasn't searched. A single hole counts as trapped if two atoms have at least 0.45 of its spin in r²SCAN, by Hirshfeld's moments. r²SCAN tends to spread a hole, and to distort the film too little about it. It may find none where a hybrid would, and the hybrids' single points may bind one too weakly. That, or a missed form, would make the correlation energy U too low. A formation energy has the Fermi level at the same method's conduction edge, counts N from ½N₂ and O from ½O₂ at rest, and has Kumagai and Oba's correction for a charge's images. A level (q/q′) is the Fermi level at which those charges' lowest forms tie. Unless they say otherwise, levels are counted from the same method's conduction edge in the perfect cell, with its atoms at rest, so a positive one is in the band. The valence edge is that cell's highest filled level, and a level under it means that the holes would rather be in the band. Two charges' forms may lie at different places, and what is calculated from both then includes the energy of that move. A site that has no such form, as one that traps nothing, has no value. Two sites that lead to one form count once. Each quantity is over the sites that have it in all the methods shown, if there are at least four, and a method that lacks over a fifth of its sites isn't shown. Any groups are by the metals about the defect's anion, or for a level or a filling about the O that was taken out.", "film's_making": "The film is modelled by 7 cubic, periodic and stoichiometric cells of 174 atoms, with no surface and no hydrogen of their own. A learned potential cooled each from a melt, at 10 K/ps from 1,900 to 700 K, at no pressure. 1 more of this film's cells was dropped for beginning to crystallise. r²SCAN relaxed the cells to zero pressure, though a cube keeps a shear stress of about 1 GPa, and aged them: it put a vacancy (neutral, and +2) or a proton at each O, or a hydride beside each metal atom, relaxed, undid that and relaxed again, and kept any form that was over 0.04 eV lower with no O–O or metal–metal bond. A wider search can still find lower ones. A sputtered or ALD film isn't made so, and its structure may differ.", "known_errors": {"levels": "At 30 sites of ten such defects in three compositions, r²SCAN's search was repeated with up to twice the starts and other random shakes. Of their 55 forms, 51 kept their energy within 0.05 eV. The other four differed by 0.3 to 0.5 eV (20 to 35% of r²SCAN's mean gap), two each way, so a search can miss a lower form. In cells four times as large, relaxed again in r²SCAN at the lower cutoff and with no new search, 55 formation energies moved by 0.13 eV, and 39 levels by 0.12 (root mean squares; both about 9% of that gap). Those of charged added O, of two holes and of two trapped electrons moved by up to 0.5. At the same structures, 16 r²SCAN levels differed in VASP by 0.04 eV, and 47 formation energies by 0.08 (root mean squares; 3 and 6% of that gap). From each method's conduction edge, 27 two-electron levels of added O, and of N, F or Cl in an O's place, lay on average 0.60 eV higher in r²SCAN than in the RPA with G₀W₀'s edge, and 0.42 higher in HSE06 (20 and 14% of G₀W₀'s gap). DD-PBE0's and HISS's differed from the RPA's by 2 and 4% of it (root mean squares)."}, "lab_check": {"levels": "No energy or level of this defect in an amorphous film was compared with a measurement, so those and their trends with composition are unchecked. In crystals, the enthalpies of making Zn₃N₂, GaN and InN from their metals' oxides and N₂, with O₂ given off, were compared with measured ones, at 298 K and with r²SCAN's harmonic modes. HSE06's were 8% too low (0.39 eV for each N; a root mean square), which misses our bar of 0.2 eV, DD-PBE0's 8%, r²SCAN's 6% and HISS's 3%. HSE06's changes between metals were off by 22% of the measured changes, within our bar of 50%. In crystalline ZnO, the (0/−1) level's depth under the conduction edge was compared with a measured optical threshold. HSE06's was 45% too shallow (0.95 eV), which misses our bar of 0.3 eV, r²SCAN's 72%, DD-PBE0's 30% and HISS's 27%, though a threshold can overstate a level's depth. There HSE06 puts most of the neutral form's hole on N, as is observed. The level's change between oxides is unchecked. HSE06's gap of amorphous InGaZnO₄ is 21% under measured ones, and DD-PBE0's and HISS's are 8 to 9% over."}, "density_g/cm³": 6.37, "sites": "14 in 7 cells, each an O that was chosen at random, apart from its cell's others", "of_which_are_in_a_lower_form_of_their_cell,_to_which_the_defect_led,_and_needn't_be_typical": 2, "mean_gap_eV": {"r²SCAN": 1.17, "HSE06": 2.21, "DD-PBE0": 2.96, "HISS": 3.1, "HSE06, relaxed": 2.28}, "sites_with_a_form_from_r²SCAN's_search,_by_charge": {"+1": 14, "0": 14, "−1": 14}, "sites_with_both_even_charges,_by_the_stablest_at_the_conduction_edge": {"r²SCAN": {"−1": 10, "0": 3, "+1": 1}, "HSE06": {"−1": 13, "0": 1}, "DD-PBE0": {"−1": 13, "0": 1}, "HISS": {"−1": 13, "0": 1}, "HSE06, relaxed": {"−1": 12}}, "the level (+1/−1) from the conduction edge, in eV": {"sites": 12, "mean": {"r²SCAN": -0.35, "HSE06": -0.48, "DD-PBE0": -0.81, "HISS": -0.86, "HSE06, relaxed": -0.52}, "standard_deviation": {"r²SCAN": 0.25, "HSE06": 0.24, "DD-PBE0": 0.24, "HISS": 0.26, "HSE06, relaxed": 0.24}, "least": {"r²SCAN": -0.86, "HSE06": -0.89, "DD-PBE0": -1.22, "HISS": -1.19, "HSE06, relaxed": -0.93}, "most": {"r²SCAN": 0.01, "HSE06": -0.05, "DD-PBE0": -0.38, "HISS": -0.35, "HSE06, relaxed": -0.12}, "HSE06's_mean_by_the_metals": {"In3": "-0.37 at 3 sites", "In4": "-0.52 at 3 sites"}}, "the level (+1/0) from the conduction edge, in eV": {"sites": 14, "mean": {"r²SCAN": -0.49, "HSE06": -0.49, "DD-PBE0": -0.83, "HISS": -1.01}, "standard_deviation": {"r²SCAN": 0.38, "HSE06": 0.4, "DD-PBE0": 0.4, "HISS": 0.46}, "least": {"r²SCAN": -1.21, "HSE06": -1.12, "DD-PBE0": -1.47, "HISS": -1.7}, "most": {"r²SCAN": 0.1, "HSE06": 0.21, "DD-PBE0": -0.12, "HISS": -0.16}, "HSE06's_mean_by_the_metals": {"In3": "-0.45 at 4 sites", "In4": "-0.47 at 3 sites"}}, "the level (0/−1) from the conduction edge, in eV": {"sites": 12, "mean": {"r²SCAN": -0.16, "HSE06": -0.41, "DD-PBE0": -0.73, "HISS": -0.64, "HSE06, relaxed": -0.45}, "standard_deviation": {"r²SCAN": 0.33, "HSE06": 0.37, "DD-PBE0": 0.38, "HISS": 0.44, "HSE06, relaxed": 0.37}, "least": {"r²SCAN": -0.65, "HSE06": -1.0, "DD-PBE0": -1.33, "HISS": -1.37, "HSE06, relaxed": -1.03}, "most": {"r²SCAN": 0.6, "HSE06": 0.47, "DD-PBE0": 0.17, "HISS": 0.39, "HSE06, relaxed": 0.43}}, "the level (+1/−1) over the valence edge, in eV": {"sites": 12, "mean": {"r²SCAN": 0.84, "HSE06": 1.74, "DD-PBE0": 2.17, "HISS": 2.26, "HSE06, relaxed": 1.78}, "standard_deviation": {"r²SCAN": 0.27, "HSE06": 0.27, "DD-PBE0": 0.27, "HISS": 0.31, "HSE06, relaxed": 0.26}, "least": {"r²SCAN": 0.37, "HSE06": 1.33, "DD-PBE0": 1.76, "HISS": 1.83, "HSE06, relaxed": 1.37}, "most": {"r²SCAN": 1.27, "HSE06": 2.15, "DD-PBE0": 2.58, "HISS": 2.75, "HSE06, relaxed": 2.19}, "HSE06's_mean_by_the_metals": {"In3": "1.85 at 3 sites", "In4": "1.62 at 3 sites"}}, "the level (+1/0) over the valence edge, in eV": {"sites": 14, "mean": {"r²SCAN": 0.69, "HSE06": 1.71, "DD-PBE0": 2.13, "HISS": 2.09}, "standard_deviation": {"r²SCAN": 0.42, "HSE06": 0.44, "DD-PBE0": 0.44, "HISS": 0.51}, "least": {"r²SCAN": 0.01, "HSE06": 1.05, "DD-PBE0": 1.46, "HISS": 1.28}, "most": {"r²SCAN": 1.42, "HSE06": 2.47, "DD-PBE0": 2.89, "HISS": 2.94}, "HSE06's_mean_by_the_metals": {"In3": "1.74 at 4 sites", "In4": "1.67 at 3 sites"}}, "the level (0/−1) over the valence edge, in eV": {"sites": 12, "mean": {"r²SCAN": 1.03, "HSE06": 1.81, "DD-PBE0": 2.25, "HISS": 2.49, "HSE06, relaxed": 1.84}, "standard_deviation": {"r²SCAN": 0.29, "HSE06": 0.34, "DD-PBE0": 0.35, "HISS": 0.41, "HSE06, relaxed": 0.35}, "least": {"r²SCAN": 0.63, "HSE06": 1.29, "DD-PBE0": 1.71, "HISS": 1.84, "HSE06, relaxed": 1.32}, "most": {"r²SCAN": 1.65, "HSE06": 2.59, "DD-PBE0": 3.04, "HISS": 3.39, "HSE06, relaxed": 2.66}}, "the correlation energy U, which is the second electron's level less the first's, in eV": {"sites": 14, "mean": {"r²SCAN": 0.3, "HSE06": 0.05, "DD-PBE0": 0.08, "HISS": 0.34}, "standard_deviation": {"r²SCAN": 0.47, "HSE06": 0.59, "DD-PBE0": 0.6, "HISS": 0.75}, "least": {"r²SCAN": -0.41, "HSE06": -0.93, "DD-PBE0": -0.93, "HISS": -0.95}, "most": {"r²SCAN": 1.11, "HSE06": 1.11, "DD-PBE0": 1.16, "HISS": 1.69}, "HSE06's_mean_by_the_metals": {"In3": "0.29 at 4 sites", "In4": "-0.10 at 3 sites"}}, "the formation energy at charge +1, in eV": {"sites": 12, "mean": {"r²SCAN": 5.22, "HSE06": 5.28, "DD-PBE0": 5.63, "HISS": 5.91, "HSE06, relaxed": 5.31}, "standard_deviation": {"r²SCAN": 0.4, "HSE06": 0.4, "DD-PBE0": 0.4, "HISS": 0.44, "HSE06, relaxed": 0.39}, "least": {"r²SCAN": 4.59, "HSE06": 4.5, "DD-PBE0": 4.84, "HISS": 4.96, "HSE06, relaxed": 4.56}, "most": {"r²SCAN": 5.94, "HSE06": 5.87, "DD-PBE0": 6.22, "HISS": 6.38, "HSE06, relaxed": 5.88}}, "the formation energy at charge 0, in eV": {"sites": 13, "mean": {"r²SCAN": 4.71, "HSE06": 4.77, "DD-PBE0": 4.78, "HISS": 4.87, "HSE06, relaxed": 4.77}, "standard_deviation": {"r²SCAN": 0.18, "HSE06": 0.2, "DD-PBE0": 0.21, "HISS": 0.25, "HSE06, relaxed": 0.2}, "least": {"r²SCAN": 4.38, "HSE06": 4.4, "DD-PBE0": 4.4, "HISS": 4.46, "HSE06, relaxed": 4.4}, "most": {"r²SCAN": 5.0, "HSE06": 5.11, "DD-PBE0": 5.13, "HISS": 5.29, "HSE06, relaxed": 5.11}}, "the formation energy at charge −1, in eV": {"sites": 13, "mean": {"r²SCAN": 4.56, "HSE06": 4.37, "DD-PBE0": 4.06, "HISS": 4.24, "HSE06, relaxed": 4.32}, "standard_deviation": {"r²SCAN": 0.22, "HSE06": 0.24, "DD-PBE0": 0.24, "HISS": 0.29, "HSE06, relaxed": 0.24}, "least": {"r²SCAN": 4.19, "HSE06": 3.99, "DD-PBE0": 3.68, "HISS": 3.82, "HSE06, relaxed": 3.96}, "most": {"r²SCAN": 4.98, "HSE06": 4.87, "DD-PBE0": 4.57, "HISS": 4.85, "HSE06, relaxed": 4.84}}, "the energy of filling the same site's vacancy from ½N₂, from charge 0 to −1, with electrons at the conduction edge, in eV": {"sites": 7, "mean": {"r²SCAN": 1.08, "HSE06": 1.06, "DD-PBE0": 0.71, "HISS": 0.43, "HSE06, relaxed": 1.04}, "standard_deviation": {"r²SCAN": 0.38, "HSE06": 0.43, "DD-PBE0": 0.45, "HISS": 0.57, "HSE06, relaxed": 0.43}, "least": {"r²SCAN": 0.71, "HSE06": 0.54, "DD-PBE0": 0.17, "HISS": -0.47, "HSE06, relaxed": 0.58}, "most": {"r²SCAN": 1.79, "HSE06": 1.79, "DD-PBE0": 1.46, "HISS": 1.32, "HSE06, relaxed": 1.76}, "note": "Those that have it needn't be typical."}, "the energy of filling the same site's vacancy from ½N₂, from charge +2 to −1, with electrons at the conduction edge, in eV": {"sites": 10, "mean": {"r²SCAN": 2.16, "HSE06": 1.79, "DD-PBE0": 0.79, "HISS": 0.57, "HSE06, relaxed": 1.65}, "standard_deviation": {"r²SCAN": 0.69, "HSE06": 0.62, "DD-PBE0": 0.62, "HISS": 0.6, "HSE06, relaxed": 0.64}, "least": {"r²SCAN": 0.85, "HSE06": 0.48, "DD-PBE0": -0.52, "HISS": -0.79, "HSE06, relaxed": 0.34}, "most": {"r²SCAN": 3.17, "HSE06": 2.58, "DD-PBE0": 1.58, "HISS": 1.22, "HSE06, relaxed": 2.47}, "note": "Those that have it needn't be typical."}}